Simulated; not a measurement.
{"formula": "YCu6Si2", "space_group": "P4/mmm", "property": "Bader charges", "method": {"name": "r²SCAN, with Bader's analysis of the density", "program": "our DFT code", "known_error": "In our tests on over 100 crystals, our DFT code's and VASP's mean charges of an element differed by 0.01 e in the median, and by about 0.3 e at most, in perchlorates, where our DFT code's match a calculation with all the electrons."}, "notes": ["Sites are numbered by element in the order of the structure's list, and are given only where an element's atoms differ by 0.05 e or more.", "A Bader charge is not an oxidation state: in a salt it's usually smaller, and in an alloy it also counts how the atoms share the space.", "Our own script averages the atoms' charges, and gives any maximum of the density on a bond between two like atoms of a non-metal or metalloid to those atoms.", "Electrons between the atoms, as in an electride, count as an atom's unless the density has a maximum there."], "structure": {"cell": {"a": 4.004, "c": 7.748}, "sites": [["Y", "1a", 0, 0, 0], ["Cu", "1b", 0, 0, 0.5], ["Cu", "1d", 0.5, 0.5, 0.5], ["Cu", "4i", 0, 0.5, 0.3093], ["Si", "2h", 0.5, 0.5, 0.1529]], "relaxed_in": "r²SCAN", "starting_structure": "a calculated one from the Alexandria database"}, "values": {"mean_charges_e": {"Y": 1.72, "Cu": -0.15, "Si": -0.42}, "charges_of_unlike_sites_e": {"Cu1": -0.06, "Cu2": 0.0, "Cu3": -0.21}, "mean_basin_volumes_Å3": {"Y": 14.8, "Cu": 12.7, "Si": 16.7}}, "ground_state": {"method": "r²SCAN", "program": "our DFT code", "energy_above_hull_meV_per_atom": 40, "magnetic_order": "none"}, "run_times": {"this_property": ["Our DFT code, r²SCAN single point with Bader charges (9 atoms, 810 k-points): 39 s on 4 vCPUs (AMD EPYC)."]}}